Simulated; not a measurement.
{"formula": "LiNb6Cl19", "space_group": "Pmma", "property": "point defect", "of": {"defect": "O on Cl's site", "site": ["Cl", "4j", 0.0505, 0.5, 0.3373]}, "method": {"name": "HSE06 supercell at one k-point, with the atoms held where r²SCAN+rVV10 left them after a search in PBEsol, and corrected for its size", "program": "VASP 6.6.1, with our DFT code for the band gap and the permittivities, and pydefect 0.10.1 for the correction"}, "notes": ["Only the nearest neighbours are listed, so longer bonds may be left out."], "caution": "Some of these results are doubtful; see the notes after them.", "structure": {"cell": {"a": 28.051, "b": 6.772, "c": 6.411}, "sites": [["Li", "2a", 0, 0, 0], ["Nb", "4j", 0.1893, 0.5, 0.2832], ["Nb", "8l", 0.1057, 0.2879, 0.1561], ["Cl", "2f", 0.25, 0.5, 0.5806], ["Cl", "4i", 0.0557, 0, 0.3099], ["Cl", "4i", 0.1534, 0, 0.0119], ["Cl", "4j", 0.0505, 0.5, 0.3373], ["Cl", "4j", 0.1547, 0.5, 0.9345], ["Cl", "4k", 0.25, 0.2619, 0.1356], ["Cl", "8l", 0.0552, 0.2539, 0.8573], ["Cl", "8l", 0.1507, 0.2456, 0.4795]], "relaxed_in": "r²SCAN+rVV10", "starting_structure": "a measured one from the Crystallography Open Database"}, "values": {"host_band_gap_eV": 1.68, "stable_charges": [1, 0, -1], "transition_levels": [{"charges": "+1/0", "above_valence_band_eV": 0.06, "below_conduction_band_eV": 1.62}, {"charges": "0/-1", "above_valence_band_eV": 1.21, "below_conduction_band_eV": 0.47}]}, "ground_state": {"method": "r²SCAN+rVV10", "program": "our DFT code", "energy_above_hull_meV_per_atom": 0, "magnetic_order": "none"}, "notes_on_the_results": {"notes": ["Charges from +1 to −1 were calculated, in a supercell of 104 atoms whose images lie 9.3 Å apart. There, at one mean-value k-point, away from Γ, VASP relaxed eleven defect structures with PBEsol, and then, with r²SCAN+rVV10, the best at each charge that the defect held. A relaxation stops, often at its first step in the second functional, once it is predicted to gain under 4 meV more in the first or 8 meV in the second, and that gain is counted. One that runs out of steps may have up to 50 meV left. The size correction (after Kumagai and Oba) uses a static permittivity of 4.1 to 7.5 by axis. Of three sites it is on the one that is lowest at a charge of −1, by 0.01 and 0.78 eV in PBEsol. Its other charges were started only there, and on another site its levels may differ. Of the eight sites that Cl has, only three were calculated.", "VASP then ran HSE06 on three of the defect's structures and on the perfect cell, with the atoms held. Those are the states that were stable in r²SCAN or might become so, and the hybrid hasn't tested any other charge. The valence-band top is the perfect cell's highest level, moved by r²SCAN's step from its k-point to the true top, and the gap of 1.7 eV is HSE06's by our DFT code.", "As the Fermi level rises through the gap, the defect's charge goes from +1 to 0, then −1. (+1/0) lies 0.06 eV above the valence-band top and 1.62 eV below the conduction-band bottom. (0/−1) lies 1.21 eV above the valence-band top and 0.47 eV below the conduction-band bottom.", "Counting from the valence-band top, the study from r²SCAN+rVV10's energies, in the same gap, has (+1/0) at 0.27 eV; (0/−1) at 1.12 eV.", "At a charge of −1, it has 2 Nb at 1.96 Å, where Cl had 2 Nb at 2.41 Å, and lies 0.5 Å off the site. At a charge of 0, with one unpaired electron and 80% of the atoms' spin on two Nb, it has 2 Nb at 1.95 Å, where Cl had 2 Nb at 2.41 Å, and lies 0.6 Å off the site. At a charge of +1, it has 2 Nb at 1.93 Å, where Cl had 2 Nb at 2.41 Å, and lies 0.8 Å off the site.", "At a charge of +1, HSE06 leaves a force of 1.3 eV/Å, net of any in the perfect cell, on an atom, so that state might gain up to some tenths of an eV by relaxing.", "The level (+1/0) lies so near the valence-band top that the charge +1 may not be stable.", "The remaining notes are on the crystal's structure and ground state.", "At its size, the gap in r²SCAN+rVV10 is typically 20 to 40% too narrow, by our tests, and can be under half the real one."], "on_the_method": {"known_error": "Only two deep acceptors' levels were checked, which were 0.06 and 0.13 eV deeper than measured."}}, "run_times": {"this_property": ["Our DFT code, r²SCAN single point, 2 runs (52 atoms): 12 s (12 k-points) and 36 s (32 k-points) on 16 vCPUs (AMD EPYC).", "Our DFT code, r²SCAN single point with band energies, 4 runs (52 atoms): from 22 s (25 k-points, bands at 4 k-points) to 43 s (24 k-points, bands at 62 k-points) on 16 vCPUs, summing to 2.3 min.", "Our DFT code, HSE06 single point with band energies (52 atoms, 9 k-points, bands at 2 k-points): 10 min on 32 vCPUs (Intel Xeon).", "Our DFT code, r²SCAN DFPT Γ-point phonons, permittivity and Born charges with their ground state (52 atoms, 24 k-points, further k-points of its own for the field's response): 15 min on 16 vCPUs (Intel Xeon).", "pydefect, finite-size charge corrections, 12 runs: 2 to 4 s each on 4 vCPUs (AMD EPYC), summing to 35 s.", "Its runs, timed or not, include those on the perfect crystal, and the semilocal search for the defect's structures."]}}